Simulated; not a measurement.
{"formula": "NbPd12Sn3", "space_group": "P4/mmm", "property": "Mössbauer parameters", "of": {"nucleus": "119Sn"}, "method": {"name": "r²SCAN", "program": "dft", "known_error": "In our tests its isomer shifts missed 27 measured ones by 0.12 mm/s on average, and its splittings were typically a quarter off, and too large for tin(II)."}, "notes": ["The parameters are for atoms at rest. Velocities are for the γ ray of 23.87 keV. The splitting has the sign of eQVzz, for the excited level's tabulated quadrupole moment Q of −132 mb (Stone, IAEA, INDC(NDS)-0833, 2021). A site's number counts its element's sites in the structure's order.", "The isomer shift is against CaSnO₃ or SnO₂, from the density at the nucleus by a straight line that is fitted to the measured shifts of 27 sites. How well it ranks similar crystals hasn't been tested.", "Spin–orbit coupling is left out, which can move the gradients at and beside Sn. In our tests it moved some heavy elements' by next to nothing, and Bi's in Bi₂Se₃ by over half."], "values": {"sites": {"Sn1": {"isomer_shift_mm_per_s": 1.68, "quadrupole_splitting_mm_per_s": 0.03, "Vzz_1e21_V_per_m2": -0.4, "asymmetry": 0, "Vzz_axis": "along c"}, "Sn2": {"isomer_shift_mm_per_s": 1.66, "quadrupole_splitting_mm_per_s": -0.1, "Vzz_1e21_V_per_m2": 1.17, "asymmetry": 0, "Vzz_axis": "along c"}}, "mean_isomer_shift_mm_per_s": 1.67}, "structure": {"cell": {"a": 3.982, "c": 15.977}, "sites": [["Nb", "1a", 0, 0, 0], ["Pd", "1c", 0.5, 0.5, 0], ["Pd", "1d", 0.5, 0.5, 0.5], ["Pd", "2h", 0.5, 0.5, 0.2456], ["Pd", "4i", 0, 0.5, 0.1186], ["Pd", "4i", 0, 0.5, 0.3738], ["Sn", "1b", 0, 0, 0.5], ["Sn", "2g", 0, 0, 0.2519]], "relaxed_in": "r²SCAN", "starting_structure": "a calculated one from the Alexandria database"}, "ground_state": {"method": "r²SCAN", "program": "dft", "energy_above_hull_meV_per_atom": 1, "magnetic_order": "none"}, "notes_on_the_results": {"notes": ["At Sn2, a coarser mesh of k-points changes the quadrupole splitting by 0.01 mm/s.", "By Löwdin's projections, Sn1's valence shell holds 1.42 s and 2.51 p electrons, of which the p orbital along the axis of Vzz holds 0.84 electrons, and the two across it 0.83 each on average; Sn2's valence shell holds 1.42 s and 2.57 p electrons, of which the p orbital along the axis of Vzz holds 0.86 electrons, and the two across it 0.85 each on average. These counts move charge from anions to cations, so they compare only between sites with like neighbours, and to about 0.03 electron. In our tests an imbalance of under 0.2 electron followed the gradient poorly. In a few test crystals an s electron was worth about +3.6 mm/s of shift, and a p electron −0.4."]}, "run_times": {"this_property": ["r²SCAN single point with electric field gradients (16 atoms, 768 k-points): 24 s on 16 vCPUs (Intel Xeon).", "r²SCAN single point with electric field gradients (16 atoms, 324 k-points): 59 s on 4 vCPUs (Intel Xeon).", "r²SCAN single point (16 atoms, 864 k-points): 51 s on 16 vCPUs (Intel Xeon).", "Together these used 24 vCPU-minutes."]}}